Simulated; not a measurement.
{"formula": "TaFeAs", "space_group": "Pnma", "property": "surface energy and work function", "of": {"face": "(1 0 0)", "terminations": ["Ta, with Ta at 0.27 Å beneath it as cut", "Fe, with As at 0.50 Å beneath it as cut"]}, "method": {"name": "r²SCAN on a slab", "program": "dft", "known_error": "In our r²SCAN tests on four faces of Fe and Ni, work functions were 0.25 to 1.0 eV too low, and Fe's mean surface energy matched measurement; other magnets' are untested."}, "notes": ["The slab was started in the crystal's magnetic order, and no other was tried at the face.", "The surface stress is rough: in our test on one face of a metal, it went from 0.8 to 1.9 N/m with the mesh and the thickness.", "The moments are sizes, for each element's outermost atoms, however deep those lie. Each is within a sphere whose radius is about 0.4 of its atom's shortest bond, so a change in that bond at the face changes the value by that alone.", "The cut breaks 22.6 Ta–Fe (2.80 to 2.93 Å), 18.8 Ta–As (2.65 to 2.69 Å), 7.5 Fe–As (2.37 Å), 7.5 Fe–Fe (2.76 to 2.79 Å) and 7.5 Ta–Ta (3.31 Å) bonds per nm², for the two new faces together.", "The slab's two sides differ, so its energy and stress are their means, and any pair of numbers is in the order of the terminations.", "The slab is bare and stoichiometric. A learned potential (PET-OMat) chose its cut and starting positions, from which r²SCAN relaxed it, with its middle held. A reconstruction may have been missed, and no other thickness was tried.", "The values leave out spin–orbit coupling.", "The remaining notes are on the crystal's structure and ground state.", "A real form can lie above another if it is made at high pressure or temperature. DFT can also misrank two forms, as r²SCAN puts rutile above anatase, and hcp Co above bcc.", "r²SCAN puts the magnetic metals Cr, Fe and Co too low in energy beside many of their compounds, so one that has been made can seem unstable, most of all where that element is among its competing phases.", "r²SCAN can give a metal moments that are too large, or that the real one lacks, and can choose the wrong order."], "caution": "The crystal's structure or ground state is in some doubt; see the notes after the results.", "values": {"mean_surface_energy_J_per_m2": 1.88, "work_function_eV": [4.23, 4.21], "mean_tensile_surface_stress_averaged_over_directions_N_per_m": 0.4, "outer_atoms_move_out_from_slab_middle_A": [{"Ta": -0.19}, {"Fe": -0.33}], "moment_within_spheres_of_topmost_atoms_μB": [{"Fe": 1.91}, {"Fe": 2.58}], "their_moment_within_spheres_in_the_crystal_μB": [{"Fe": 1.49}, {"Fe": 1.49}]}, "structure": {"cell": {"a": 6.289, "b": 3.715, "c": 7.152}, "sites": [["Ta", "4c", 0.0214, 0.25, 0.1772], ["Fe", "4c", 0.1464, 0.25, 0.565], ["As", "4c", 0.2746, 0.25, 0.8789]], "relaxed_in": "r²SCAN", "starting_structure": "a calculated one from the Materials Project", "slab": {"atoms": 48, "thickness_A": 12.6, "surface_cell": {"a": 7.43, "b": 8.05, "gamma": 62.7}}}, "ground_state": {"method": "r²SCAN", "program": "dft", "energy_above_hull_meV_per_atom": 160, "magnetic_order": "antiferromagnetic"}, "notes_on_the_results": {"notes": ["The remaining notes are on the crystal's structure and ground state.", "Another structure of this formula, one from Alexandria in space group F-43m, lies 107 meV per atom below the crystal.", "In its magnetic order, a distortion shifts atoms by up to 0.01 Å, which is averaged out in the structure that is given."]}, "run_times": {"this_property": ["The learned potential PET-OMat, first guess at the structure, which DFT may not use (24 atoms): 11 s on 4 vCPUs (AMD EPYC).", "The learned potential PET-OMat, screening and relaxations of candidate slabs, 3 runs (at most 96 atoms): from 2.1 min (1 face) to 5.8 min (10 faces) on 16 vCPUs (AMD EPYC), summing to 11 min.", "r²SCAN relaxation in a fixed cell, 3 runs (spin-polarised, cell with vacuum): from 2.2 min (48 atoms, 30 k-points, 6 steps) to 7.0 min (96 atoms, 16 k-points, 9 steps) on 16 vCPUs (AMD EPYC), summing to 13 min.", "r²SCAN single point, 6 runs (spin-polarised): from 1.9 min (24 atoms, 616 k-points) to 8.7 min (96 atoms, 36 k-points, cell with vacuum) on 16 vCPUs (AMD EPYC), summing to 26 min.", "Together these used 13 vCPU-hours.", "These runs were for 3 cuts of its faces together."]}}